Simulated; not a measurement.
{"material": "amorphous SiO₂/largely crystalline HfO₂ with an oxide layer of 75% Al and 25% Ho", "family": "dipole layers between amorphous silica and largely crystalline hafnia", "design": {"dopant": "Al", "codopant": "Ho", "share": 25}, "added_cations_1e14_per_cm2": {"Al": 5.44, "Ho": 1.81}, "method": "Learned potentials made this structure. NEP89 quenched the two films, and PET-MAD relaxed them, and then, with every mass set to 25 u, melted the middle of the stack at 5000 K, held it at 3200 K for 4.5 ps, cooled it to 1400 K in 9 ps and then to 100 K, and relaxed it. r²SCAN in our DFT code at 500 eV (PAW, Γ point, dipole correction) then relaxed it for up to 12 steps, towards 0.12 eV/Å. Atoms tagged 0 stayed where the potentials put them, and those tagged 2 moved as one body. The undoped stacks' and crystalline oxides' values were calculated beforehand in our DFT code, with the same PAW files. A threshold shift is the vacuum step of a blank, which is the same stack with a layer of HfO₂, less this stack's. The learned potential is poor for open 4f shells, so it melted Y in place of Ho, and only the DFT relaxation tells the two apart. There Ho is trivalent, with its 4f electrons held in the core, so their levels are left out of the gap.", "check_against_measurements": "This method missed its check: for six elements, differences between mean shifts were 0.32 V off, where 0.25 was allowed and predicting no change gives 0.44. That supports a large change's direction, and not its size. The other quantities are unchecked. Measured with Al alone, in other stacks: +40 mV for each 10¹⁴/cm² (Suarez-Segovia et al., IEEE Electron Device Letters), and +0.12 V for 0.56 nm of its oxide (Zheng et al., IEEE Transactions on Electron Devices, 2022). No measured shift was compared for Ho.", "limits": "There is no silicon channel, gate metal or fixed charge, and the layer was put at the interface by hand. The potentials have no explicit long-range electrostatics. PET-MAD's energies favour large dipoles more than r²SCAN's do, so it probably exaggerates differences between layers. The slab's free faces can set its gap. The melt's height is fixed by an assumed volume for each oxide, which the added thickness mostly repeats.", "note": "This is one small glass. Its step scatters from glass to glass by 0.6 to 1.2 V, depending on the layer, so only the mean of many is a prediction. A state's shares are as our DFT code divides it among the atoms, and another division would give other shares.", "caution": "Some of these results are doubtful; see the notes after them.", "zero_of_the_shifts": "The blank only adds HfO₂ to HfO₂, which should shift nothing, yet its vacuum step lies 0.26 ± 0.05 V from that of the stack with no layer, for an unknown cause. So the zero of these shifts is unsure by about that much, and those from the blank were mostly more negative than the measured ones.", "threshold_shift_of_all_cells_V": {"mean": 0.084, "standard_error": 0.072, "cells": 127, "mean_from_the_stack_with_no_layer": 0.348}, "r2SCAN": {"vacuum_step_hafnia_less_silica_eV": -1.591, "slab_gap_eV": 4.229, "highest_filled_state_shares": {"O": 0.94, "Si": 0.01, "Hf": 0.01, "Al": 0.03, "Ho": 0.0}, "lowest_empty_state_shares": {"O": 0.52, "Si": 0.01, "Hf": 0.32, "Al": 0.02, "Ho": 0.13}, "threshold_shift_V": 0.315, "largest_force_left_eV_per_angstrom": 0.083, "dopants": {"Al": {"effective_coordination_number": 3.92, "oxygen_bond_angstrom": 1.762, "share_of_its_oxygens_on_Si": 0.44, "share_of_its_oxygens_on_Hf": 0.56}, "Ho": {"effective_coordination_number": 4.64, "oxygen_bond_angstrom": 2.231, "share_of_its_oxygens_on_Si": 0.6, "share_of_its_oxygens_on_Hf": 0.5}}, "Si_O_Si_bridges": 41, "oxygens_on_one_Si": 14, "O_O_bonds": 0}, "structure_from_the_learned_potentials": {"cell_angstrom": [10.5, 10.5, 29.0], "elements": "O O O O O O Si O Si Si Si O O O O O Si Si Si O O O O O O Si Si Si O O O Si O O O O Si O O O O Si O O O O Si Si O O Si Si O O Si O O O O O Si Si Si Si O O O Si O O O Si O O Hf O O Hf Hf Hf O O O Hf O O O O Hf O O O Hf O O Hf O O O O Hf O Hf O O Hf O O O O O O Hf Hf Hf O Hf Hf O O O Hf Hf O Hf O O O Hf O Hf O O O O O O O O Hf Hf O O Hf Al O Al Al Al O O O O Al O Ho Ho O O O Al O O O", "tags": "01000110010010111010110110011101111010000110111101110000110000011010101022221112112112212212212122211122122221112211111112221112121121212122221111111111111111111111", "positions_angstrom": [[2.609, 7.785, 8.387], [7.922, 5.243, 11.495], [5.663, 5.964, 8.604], [4.306, 8.141, 6.439], [8.296, 1.01, 6.275], [2.85, 6.314, 15.343], [9.241, 4.305, 11.625], [8.242, 5.737, 7.599], [5.286, 4.387, 8.538], [1.157, 6.383, 11.92], [10.488, 8.053, 6.553], [6.395, 3.799, 7.528], [3.982, 3.289, 11.857], [2.153, 3.563, 5.819], [5.587, 3.766, 9.978], [1.347, 9.693, 9.517], [2.504, 3.888, 11.68], [8.825, 5.439, 6.112], [1.281, 8.114, 9.212], [3.838, 4.085, 7.876], [4.889, 1.29, 10.316], [2.474, 5.412, 12.272], [0.274, 1.742, 6.109], [8.799, 3.302, 12.85], [4.526, 9.117, 12.383], [6.728, 1.001, 6.606], [0.624, 3.317, 6.353], [2.108, 9.841, 15.82], [7.986, 7.067, 9.725], [10.175, 0.329, 11.073], [6.477, 1.127, 8.234], [5.704, 0.243, 9.374], [10.44, 5.317, 11.981], [6.492, 9.792, 10.436], [6.44, 2.483, 12.18], [6.797, 8.0, 7.623], [0.7, 3.3, 9.461], [1.538, 8.068, 6.035], [9.853, 0.628, 8.303], [2.889, 5.972, 6.364], [6.051, 10.086, 6.182], [2.956, 6.985, 16.858], [1.227, 1.78, 9.584], [4.785, 4.361, 5.459], [4.682, 0.829, 14.006], [1.907, 4.108, 10.194], [5.254, 2.664, 11.099], [0.295, 0.437, 9.623], [9.567, 6.902, 5.815], [9.786, 3.541, 10.279], [5.968, 8.936, 11.721], [7.802, 6.861, 11.316], [9.976, 4.324, 5.783], [4.895, 9.647, 8.503], [7.15, 6.618, 8.416], [6.222, 2.207, 5.622], [5.705, 8.846, 15.404], [1.204, 7.207, 10.546], [7.487, 4.775, 5.35], [0.604, 3.731, 7.907], [3.409, 4.463, 6.342], [5.507, 8.925, 7.185], [6.265, 3.812, 5.908], [7.344, 2.834, 13.485], [1.067, 7.325, 13.204], [0.049, 7.833, 8.205], [1.629, 2.836, 12.587], [2.859, 7.511, 6.803], [8.749, 7.733, 12.294], [9.984, 9.557, 6.204], [6.847, 9.55, 13.008], [9.77, 0.587, 6.696], [8.707, 3.69, 21.636], [1.714, 8.941, 21.643], [6.957, 10.355, 22.122], [3.457, 1.295, 23.65], [0.077, 4.913, 20.059], [1.865, 6.852, 19.739], [1.375, 3.266, 19.462], [5.209, 2.442, 23.224], [0.456, 9.81, 16.189], [3.274, 3.194, 15.002], [3.463, 8.986, 23.601], [6.925, 9.168, 16.898], [1.19, 3.941, 17.616], [1.71, 6.219, 21.834], [6.96, 6.546, 23.646], [8.467, 8.882, 15.226], [6.959, 5.104, 22.12], [1.71, 3.691, 21.639], [6.566, 3.839, 14.548], [5.212, 3.688, 21.637], [3.458, 10.354, 22.125], [7.164, 10.294, 19.966], [8.709, 8.939, 21.64], [7.074, 2.757, 16.551], [10.46, 6.545, 23.648], [5.208, 0.967, 21.836], [6.959, 1.296, 23.646], [6.748, 7.991, 18.659], [9.485, 0.918, 15.348], [9.946, 2.478, 19.451], [8.708, 2.442, 23.221], [3.46, 3.737, 23.595], [5.273, 1.892, 16.56], [1.711, 7.69, 23.226], [1.71, 0.969, 21.835], [10.458, 1.297, 23.648], [3.461, 6.544, 23.646], [3.564, 7.803, 19.493], [6.028, 4.413, 17.107], [3.157, 5.123, 19.919], [10.459, 10.356, 22.124], [3.46, 5.104, 22.12], [8.575, 0.982, 19.098], [0.683, 1.716, 14.707], [3.926, 1.159, 18.329], [10.266, 4.664, 16.567], [6.847, 5.051, 19.955], [4.297, 6.172, 17.344], [1.704, 6.59, 17.792], [5.21, 7.691, 23.222], [1.709, 2.442, 23.224], [10.458, 8.987, 23.599], [5.066, 4.797, 18.929], [10.472, 6.778, 15.773], [7.528, 2.713, 18.585], [8.709, 0.966, 21.833], [8.864, 8.406, 19.606], [5.208, 8.939, 21.637], [5.148, 8.945, 19.535], [8.926, 8.538, 17.633], [5.21, 6.216, 21.831], [9.906, 10.155, 19.774], [6.957, 8.988, 23.596], [9.199, 2.96, 16.181], [6.959, 3.739, 23.598], [2.831, 8.588, 16.606], [10.456, 3.738, 23.595], [10.459, 5.106, 22.121], [8.71, 7.691, 23.225], [8.71, 6.218, 21.834], [8.114, 0.574, 17.086], [8.677, 4.209, 19.472], [5.206, 9.712, 13.943], [3.89, 10.5, 19.967], [9.867, 8.354, 16.203], [1.616, 3.147, 14.347], [4.047, 1.608, 15.338], [7.679, 1.636, 14.574], [5.344, 10.073, 17.862], [8.901, 5.246, 17.838], [9.648, 10.384, 13.621], [1.232, 6.347, 14.607], [6.271, 7.346, 11.586], [4.697, 4.862, 15.445], [1.046, 0.451, 12.757], [0.799, 4.628, 14.718], [2.092, 1.59, 18.875], [10.491, 7.48, 19.876], [8.486, 9.054, 13.43], [4.446, 2.993, 18.878], [2.218, 9.822, 14.239], [2.936, 0.654, 16.415]]}, "structure_after_r2SCAN": {"cell_angstrom": [10.5, 10.5, 29.0], "elements": "O O O O O O Si O Si Si Si O O O O O Si Si Si O O O O O O Si Si Si O O O Si O O O O Si O O O O Si O O O O Si Si O O Si Si O O Si O O O O O Si Si Si Si O O O Si O O O Si O O Hf O O Hf Hf Hf O O O Hf O O O O Hf O O O Hf O O Hf O O O O Hf O Hf O O Hf O O O O O O Hf Hf Hf O Hf Hf O O O Hf Hf O Hf O O O Hf O Hf O O O O O O O O Hf Hf O O Hf Al O Al Al Al O O O O Al O Ho Ho O O O Al O O O", "tags": "01000110010010111010110110011101111010000110111101110000110000011010101022221112112112212212212122211122122221112211111112221112121121212122221111111111111111111111", "positions_angstrom": [[2.609, 7.785, 8.387], [7.794, 5.416, 11.567], [5.663, 5.964, 8.604], [4.306, 8.141, 6.439], [8.296, 1.01, 6.275], [2.534, 6.55, 15.319], [9.094, 4.447, 11.629], [8.242, 5.737, 7.599], [5.286, 4.387, 8.538], [1.065, 6.49, 11.903], [10.488, 8.053, 6.553], [6.395, 3.799, 7.528], [3.789, 3.309, 11.771], [2.153, 3.563, 5.819], [5.545, 3.796, 9.991], [1.367, 9.76, 9.426], [2.347, 3.989, 11.683], [8.825, 5.439, 6.112], [1.283, 8.17, 9.191], [3.838, 4.085, 7.876], [4.783, 1.335, 10.254], [2.37, 5.51, 12.28], [0.274, 1.742, 6.109], [8.598, 3.454, 12.856], [4.344, 9.234, 12.354], [6.728, 1.001, 6.606], [0.624, 3.317, 6.353], [1.781, 10.074, 15.81], [7.934, 7.121, 9.739], [10.104, 0.191, 11.06], [6.477, 1.127, 8.234], [5.653, 0.286, 9.36], [10.324, 5.439, 11.943], [6.418, 9.889, 10.47], [6.25, 2.559, 12.194], [6.797, 8.0, 7.623], [0.56, 3.367, 9.486], [1.538, 8.068, 6.035], [9.853, 0.628, 8.303], [2.889, 5.972, 6.364], [6.051, 10.086, 6.182], [2.605, 7.222, 16.829], [1.064, 1.851, 9.738], [4.785, 4.361, 5.459], [4.358, 1.006, 13.97], [1.743, 4.212, 10.205], [5.101, 2.699, 11.074], [0.253, 0.43, 9.64], [9.567, 6.902, 5.815], [9.625, 3.654, 10.276], [5.802, 9.058, 11.728], [7.682, 7.029, 11.334], [9.976, 4.324, 5.783], [4.895, 9.647, 8.503], [7.15, 6.618, 8.416], [6.222, 2.207, 5.622], [5.413, 9.071, 15.384], [1.18, 7.286, 10.527], [7.487, 4.775, 5.35], [0.604, 3.731, 7.907], [3.409, 4.463, 6.342], [5.507, 8.925, 7.185], [6.265, 3.812, 5.908], [7.112, 3.024, 13.48], [0.903, 7.468, 13.144], [0.049, 7.833, 8.205], [1.429, 3.014, 12.631], [2.859, 7.511, 6.803], [8.562, 7.968, 12.316], [9.984, 9.557, 6.204], [6.618, 9.744, 13.017], [9.77, 0.587, 6.696], [8.242, 3.983, 21.598], [1.249, 9.234, 21.604], [6.493, 10.647, 22.083], [2.993, 1.588, 23.612], [-0.326, 5.24, 20.01], [1.388, 7.04, 19.663], [0.961, 3.535, 19.452], [4.744, 2.734, 23.186], [0.148, 10.055, 16.229], [3.02, 3.44, 15.007], [2.998, 9.279, 23.563], [6.567, 9.458, 16.905], [0.765, 4.217, 17.608], [1.246, 6.512, 21.795], [6.495, 6.838, 23.607], [8.206, 9.267, 15.207], [6.494, 5.397, 22.081], [1.245, 3.984, 21.6], [6.298, 4.059, 14.5], [4.747, 3.981, 21.599], [2.994, 10.646, 22.086], [6.696, 10.616, 19.949], [8.244, 9.232, 21.601], [6.736, 3.0, 16.51], [9.996, 6.838, 23.609], [4.743, 1.26, 21.797], [6.495, 1.589, 23.607], [6.362, 8.278, 18.7], [9.194, 1.146, 15.371], [9.537, 2.78, 19.488], [8.243, 2.735, 23.182], [2.996, 4.029, 23.557], [4.976, 2.076, 16.53], [1.247, 7.983, 23.187], [1.245, 1.261, 21.796], [9.994, 1.589, 23.61], [2.996, 6.836, 23.608], [3.108, 7.996, 19.501], [5.622, 4.643, 17.046], [2.689, 5.307, 19.858], [9.994, 10.648, 22.085], [2.995, 5.397, 22.081], [8.135, 1.297, 19.142], [0.405, 1.964, 14.759], [3.543, 1.407, 18.292], [9.886, 4.924, 16.514], [6.426, 5.338, 19.913], [3.928, 6.405, 17.338], [1.305, 6.842, 17.704], [4.745, 7.984, 23.183], [1.245, 2.734, 23.185], [9.994, 9.28, 23.56], [4.659, 5.024, 18.886], [10.102, 7.054, 15.69], [7.153, 3.026, 18.545], [8.244, 1.258, 21.795], [8.431, 8.693, 19.576], [4.743, 9.232, 21.598], [4.68, 9.17, 19.506], [8.536, 8.759, 17.598], [4.745, 6.509, 21.792], [9.462, 10.446, 19.746], [6.492, 9.28, 23.557], [8.864, 3.204, 16.164], [6.495, 4.031, 23.559], [2.512, 8.828, 16.593], [9.992, 4.031, 23.556], [9.994, 5.399, 22.082], [8.245, 7.984, 23.186], [8.245, 6.511, 21.795], [7.746, 0.839, 17.125], [8.266, 4.52, 19.419], [4.962, 9.916, 13.896], [3.437, 10.736, 19.918], [9.532, 8.624, 16.202], [1.343, 3.384, 14.381], [3.763, 1.821, 15.302], [7.384, 1.843, 14.595], [4.924, 10.28, 17.831], [8.504, 5.519, 17.766], [9.379, 10.715, 13.59], [0.908, 6.586, 14.598], [6.135, 7.478, 11.578], [4.394, 5.143, 15.384], [0.786, 0.717, 12.783], [0.502, 4.862, 14.717], [1.719, 1.905, 18.799], [10.056, 7.774, 19.836], [8.283, 9.336, 13.4], [4.154, 3.198, 18.853], [1.851, 10.018, 14.227], [2.613, 0.895, 16.367]]}, "notes_on_the_results": {"known_limit": "Where our DFT code holds a lanthanide's 4f shell in the core, it uses pslibrary's PAW files with an added f projector. That projector was set by agreement with VASP, so a repeat in VASP isn't wholly independent. "}, "run_times": ["melt and quench of 2 cells with the learned potential PET-MAD, 64 runs (164 atoms): 3,241 to 6,886 s each on 4 vCPUs (AMD EPYC, Intel Xeon).", "r²SCAN relaxation in our DFT code, 128 runs (164 atoms): 120 to 968 s each on 16 vCPUs (AMD EPYC, Intel Xeon).", "HSE06 single point in our DFT code, 4 runs (164 atoms): 566 to 756 s each on 16 vCPUs (AMD EPYC, Intel Xeon)."]}